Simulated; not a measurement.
{"formula": "CaMgAu6", "space_group": "P4/mmm", "property": "relaxed structure and formation energy", "method": {"name": "r²SCAN", "program": "dft", "known_error": "On alloys and other crystals with few anions or none in our tests, it missed measured formation enthalpies by 0.05 eV per atom and volumes by 1.5% on average. Its competing phases and elements may have used any of our builds. Put on one zero, their energies agreed within 0.13 meV per atom in nine of ten, but about one magnetic run in fifty ended in another state."}, "notes": ["A learned potential took the relaxation's first steps, and DFT finished it. No distortion of lower symmetry was looked for, except any that an order of spins or orbitals brings, so the crystal may be unstable against one.", "The values with spin–orbit coupling rest on a further run, with no atom moved. All the others leave it out.", "The hull is built from a list of measured and predicted phases of these elements, in the same method. Most of those were relaxed by a learned potential and then loosely by DFT, which in a few left the potential's cell as it was.", "In our tests the cohesive energies of 22 transition metals missed by 0.4 eV per atom on average, and a compound carries its elements' errors in proportion.", "The states at the Fermi level are averaged over about 0.1 eV.", "A label such as Au1 counts that element's sites, in the structure's order.", "The formation energy is relative to fcc Ca, hcp Mg and fcc Au.", "Our list of phases has no other structure of this formula, so none was compared."], "values": {"formation_energy_eV_per_atom": -0.442, "energy_above_hull_meV_per_atom": 75, "cohesive_energy_eV_per_atom": 3.48, "band_gap_eV": 0.0, "states_at_fermi_level_per_eV_per_atom": 0.33, "unenhanced_sommerfeld_coefficient_mJ_per_K2_per_mol_of_atoms": 0.79, "density_g_per_cm3": 14.0, "volume_Å3_per_atom": 18.48, "magnetic_order": "none", "formation_energy_with_spin_orbit_eV_per_atom": -0.447, "band_gap_with_spin_orbit_eV": 0.0, "states_at_fermi_level_with_spin_orbit_per_eV_per_atom": 0.35, "dimensions_of_bonding": 3, "is_polar": false, "nearest_neighbours_Å": {"Au–Au": 2.89, "Mg–Au": 2.89, "Ca–Au": 2.98}, "neighbours": {"Ca": "12 Au (4 at 2.98 and 8 at 3.04 Å) [cuboctahedron]", "Mg": "12 Au (8 at 2.89 and 4 at 2.98 Å) [cuboctahedron]", "Au1": "4 Ca at 2.98 Å and 8 Au at 3.04 Å [cuboctahedron]", "Au2": "8 Au at 2.89 Å and 4 Mg at 2.98 Å [cuboctahedron]", "Au3": "2 Mg at 2.89 Å, 8 Au (2 at 2.89, 4 at 2.98 and 2 at 3.04 Å) and 2 Ca at 3.04 Å [cuboctahedron]"}, "lowest_mixture_of_other_formulas": [{"formula": "Ca2Au7", "space_group": "Cmcm", "share_of_atoms": 0.375, "formation_energy_eV_per_atom": -0.571, "structure_is_by_analogy": true}, {"formula": "MgAu3", "space_group": "Cmcm", "share_of_atoms": 0.333, "formation_energy_eV_per_atom": -0.408, "structure_is_from": "the Materials Project"}, {"formula": "CaMgAu5", "space_group": "I-4m2", "share_of_atoms": 0.292, "formation_energy_eV_per_atom": -0.572, "structure_is_from": "our own calculations"}], "energy_above_that_mixture_meV_per_atom": 75}, "structure": {"cell": {"a": 4.208, "c": 8.346}, "sites": [["Ca", "1a", 0, 0, 0], ["Mg", "1b", 0, 0, 0.5], ["Au", "1c", 0.5, 0.5, 0], ["Au", "1d", 0.5, 0.5, 0.5], ["Au", "4i", 0, 0.5, 0.2626]], "relaxed_in": "r²SCAN", "before_relaxation": {"source": "a calculated one from the Alexandria database", "space_group": "P4/mmm", "cell": {"a": 4.236, "c": 8.487}, "sites": [["Ca", "1a", 0, 0, 0], ["Mg", "1b", 0, 0, 0.5], ["Au", "1c", 0.5, 0.5, 0], ["Au", "1d", 0.5, 0.5, 0.5], ["Au", "4i", 0, 0.5, 0.2621]]}}, "notes_on_the_results": {"notes": ["No lower state came from starting with parallel spins."]}, "run_times": {"relaxation_and_ground_state": ["The learned potential PET-MAD, first guess at the structure, which DFT may not use (8 atoms): 14 s on 4 vCPUs (AMD EPYC).", "r²SCAN single point, 5 runs (8 atoms): from 12 s (64 k-points, spin-polarised) to 20 s (216 k-points, spin-polarised, light settings) on 4 vCPUs (Intel Xeon), summing to 77 s.", "r²SCAN relaxation (8 atoms, 294 k-points, 7 steps): 37 s on 4 vCPUs (Intel Xeon).", "r²SCAN relaxation (8 atoms, 576 k-points, 6 steps): 27 s on 16 vCPUs (Intel Xeon).", "r²SCAN single point with band energies (8 atoms, 294 k-points, bands at 158 k-points): 21 s on 4 vCPUs (Intel Xeon).", "r²SCAN single point with density of states (8 atoms, 128 k-points, 1,024-point k-mesh for the density of states): 24 s on 4 vCPUs (Intel Xeon).", "r²SCAN+SOC single point with density of states (8 atoms, 128 k-points, 1,024-point k-mesh for the density of states): 16 s on 16 vCPUs (AMD EPYC).", "Together these used 23 vCPU-minutes."]}}